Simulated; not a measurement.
{"formula": "YRhAl4", "space_group": "Cmcm", "property": "orbital make-up of the electronic states", "method": {"name": "r²SCAN, with Löwdin's projections of the states", "program": "our DFT code", "known_error": "In our tests on 61 crystals, our DFT code and VASP agreed within 0.05 eV on a centre and 1 point on a share nine times in ten, but another choice of orbitals often changes a share by 10 to 60% of itself, and typically moves a centre by 0.1 eV, or by 0.3 for an early metal's d and 0.7 for a metal's p."}, "notes": ["Our DFT code projects the states on free atoms' orbitals, made orthogonal by Löwdin's method, and our own script averages over energy, so counts and shares are approximate.", "A shell's centre is the mean energy of the middle 80% of its filled states, over all its element's atoms, and its marks are the means around their 10% and 90% points. Its count includes its share of the bonds, so a formally empty shell has one too.", "Energies are from the Fermi level, and states are counted down to −12 eV, or −17 for Y 4d and Al 3p. A shell may have gaps between its marks, so its centre is a mean and needn't be a level. Weight in a distant band can pull a mark far out, and the centre too.", "Densities of states are of both spins, and are converged to about 5%, except beside narrow peaks and in dips. Those at the Fermi level are averaged over about 0.1 eV, so beside a steep edge they take in its tail.", "The rest of the states lies in shells that aren't named, such as most elements' outer s, or in no orbital, as between the atoms. Most metals' empty p shells aren't projected on, so their neighbours' counts and shares take in part of that weight.", "The d shell of Y is wide enough to take in part of the neighbours' states, so its weight in the filled states and at the Fermi level can be too high."], "structure": {"cell": {"a": 4.157, "b": 15.764, "c": 6.598}, "sites": [["Y", "4c", 0, 0.3818, 0.25], ["Rh", "4c", 0, 0.7233, 0.25], ["Al", "4a", 0, 0, 0], ["Al", "4c", 0, 0.5723, 0.25], ["Al", "8f", 0, 0.1861, 0.0517]], "relaxed_in": "r²SCAN", "starting_structure": "a calculated one from the Alexandria database"}, "values": {"filled_shells": {"Y 4d": {"electrons_per_atom": 2.3, "centre_eV": -2.36, "lower_mark_eV": -5.9, "upper_mark_eV": -0.5}, "Rh 4d": {"electrons_per_atom": 8.5, "centre_eV": -3.23, "lower_mark_eV": -4.9, "upper_mark_eV": -1.5}, "Al 3p": {"electrons_per_atom": 2.1, "centre_eV": -3.32, "lower_mark_eV": -7.1, "upper_mark_eV": -0.8}}, "states_at_the_fermi_level_per_eV_per_atom": 0.28, "mean_states_per_eV_per_atom_in_ranges_from_the_fermi_level": {"−1.5 to 0 eV": 0.47, "−0.3 to 0 eV": 0.27, "0 to 0.3 eV": 0.3, "0 to 1.5 eV": 0.3}, "shares_at_the_fermi_level_percent": {"Al 3p": 46, "Y 4d": 25, "Rh 4d": 14, "the rest": 15}, "states_at_the_fermi_level_per_eV_per_atom_of_its_element": {"Y 4d": 0.42, "Rh 4d": 0.23, "Al 3p": 0.19}}, "ground_state": {"method": "r²SCAN", "program": "our DFT code", "energy_above_hull_meV_per_atom": 82, "magnetic_order": "none"}, "notes_on_the_results": {"notes": ["Within 1.5 eV of the Fermi level the density of states, per eV and atom and averaged over about 0.1 eV, is highest (0.65) at −1.00 eV. Within 1.5 eV of the Fermi level it is lowest (0.20) at +0.80 eV."]}, "run_times": {"this_property": ["Our DFT code, r²SCAN single point with density of states (12 atoms, 486 k-points, 2,560-point k-mesh for the density of states): 49 s on 16 vCPUs (Intel Xeon)."]}}